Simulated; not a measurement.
{"step": "CCCC* → CCC* + C*", "face": "tetragonal MoSi₂(112)", "about": "Part of a survey of atoms and small clusters of C, B, Si and P, some with N or O, which a precursor or co-reactant might leave in the thermal atomic layer deposition of MoSi2 on itself. The slab was cut from the crystal at rev-vdW-DF2's lattice (a = 3.215, c = 7.867 Å), and is 8.3 Å thick, with its lowest 57% of atoms held and Si outermost. In rev-vdW-DF2 it had the lowest surface energy of 19 endings of 9 low-index faces that aren't polar, each in its smallest cell, at chemical potentials midway between those of the film's equilibria with its two neighbouring solids. In rev-vdW-DF2's tests of this slab with Cl, CO and an adatom, a finer k-mesh than the energies' moved an energy of adsorption by up to 0.02 eV (1.8%), a wider cell (where the site was the same) by 0.03 eV (2.3%), and more held layers by 0.09 eV (7.4%), where the percentages are of those energies' mean size. Its outer atoms shift off their symmetric places, in patterns that lie within 0.02 eV a cell of one another. The film is taken to be this form of the crystal, though it may grow in another, or be amorphous.", "method": "Plane-wave PAW DFT in our DFT code. rev-vdW-DF2 made the structures and vibrations, from starts that learned potentials proposed, and r²SCAN+rVV10, optB88-vdW and RPBE are single points on those structures. optB88-vdW is close kin to rev-vdW-DF2, so their agreement shows little, and RPBE has no dispersion, so it binds large fragments too weakly. A star marks what is adsorbed. Each fragment is alone in its cell on a clean face, where a film that grows is crowded and rough. Energies are electronic, with no zero-point energy unless they say so. The slab is Mo24Si60, with its lowest 48 atoms held, in a cell of 1.24 nm² by 22.5 Å, with a dipole correction. Its k-mesh is 2×2 shifted for structures and 3×3 for energies, which are extrapolated from a Gaussian smearing of 0.2 eV. Each energy had a search for lower electronic states. rev-vdW-DF2's also tested for a magnet, and the other methods have spin only where it found one. Wavenumbers are with the slab held still, so by the reduced mass the stretch of a bond to one of its atoms is too low, by up to about half where that atom is much the lighter. Reactants and products are each at their lowest found, and apart, from runs that aren't among those timed here. Atoms count as bonded within 1.22 times the sum of their covalent radii plus 0.1 Å, and hollows of different stacking aren't told apart.", "search": "The learned potential PET-MAD began 18 scans and 40 guesses with the bonds half made, and refined the lowest, which it also tried at 24 other places. Another learned potential climbed from 32 copies of the lowest tops. DFT tried 4 of the lowest paths, and a lower one may exist. Moves between sites and conformers are taken to be faster than the step. One calculator jumped between all these structures, which is the likely cause of any warning on its trajectory's energy.", "known_errors": ["Against 15 barriers of small molecules on Ru, Rh, Ir and NiAl, derived from measurements (three are those of functionals that match molecular beams, one of them RPBE), the mean absolute error was 0.41 eV (46% of the mean size) in rev-vdW-DF2, 0.50 (55%) in r²SCAN+rVV10, 0.35 (39%) in optB88-vdW and 0.16 (18%) in RPBE. On average rev-vdW-DF2 put the 7 from the gas 0.56 eV (77%) too low, the 5 splittings on the surface 0.29 eV (31%) too low and the 3 recombinations 0.28 eV (22%) too high. In rev-vdW-DF2, 29 differences between them of over 0.2 eV (0.87 on average) were 58% off, and 86% had the right sign. So rev-vdW-DF2 missed our pass mark (0.2 eV and 25%, with differences under 50% off and 85% right in sign). RPBE met it. Trends between faces are barely tested. No measured case had a halogen, a precursor or a large ligand, or was on Mo or a silicide.", "No measured case had B, Si, P, a bare cluster or a C–C scission, and the error in an energy of formation grows with each atom.", "A random 162 steps were searched again on PET-MAD alone, about three times as hard and from another seed. In rev-vdW-DF2 its top was over 0.1 eV lower (about 14% of a typical barrier) in 24, and that much higher in 11. Only 10 of the lower ones were converged saddles that lead to the products, and those were at most 0.5 eV lower.", "As a test of the program alone, VASP made r²SCAN+rVV10 single points on the same structures for 1099 steps of smaller fragments without spin. Its barriers differed from our DFT code's by a mean 0.004 eV (0.6% of their mean size), and by at most 0.03."], "outcome": "The top is a saddle that was converged on DFT's forces, with a negative curvature along its mode. DFT relaxations from its two sides gave the structures before and after it. Those could stop at 0.05 eV/Å, so either may be a shelf and no true minimum.", "top_above_the_reactants_eV": {"rev-vdW-DF2": 1.82, "r²SCAN+rVV10": 1.77, "optB88-vdW": 1.71, "RPBE": 1.71, "range": "0.11 eV, 6% of their mean size (0.11 eV without RPBE)"}, "reaction_energy_eV": {"rev-vdW-DF2": 0.42, "r²SCAN+rVV10": 0.26, "optB88-vdW": 0.28, "RPBE": 0.27, "range": "0.16 eV, 52% of their mean size (0.16 eV without RPBE)", "signs": "agree"}, "rates": {"about": "By transition-state theory, at kT/h over the highest in free energy of the top and the two sides, with no tunnelling, diffusion or count of equivalent paths. Where two fragments meet, a constant is per site, and is to be multiplied by both coverages. The adsorbate's atoms vibrate harmonically on a rigid slab, with imaginary modes and those under 50 cm⁻¹ raised to that, which understates the entropy of what is loosely bound.", "°C": [200, 300, 400], "forward": {"rev-vdW-DF2_zero_point_change_to_the_top_eV": -0.1, "rev-vdW-DF2_prefactor_over_the_top_at_300_°C_per_s": "3.3e+13", "log10_rate_constant_per_s": {"rev-vdW-DF2": [-4.9, -1.6, 0.7], "r²SCAN+rVV10": [-4.4, -1.2, 1.1], "optB88-vdW": [-3.8, -0.7, 1.5], "RPBE": [-3.8, -0.7, 1.5], "range": [1.1, 0.9, 0.8], "range_without_RPBE": [1.1, 0.9, 0.8]}}, "backward": {"rev-vdW-DF2_zero_point_change_to_the_top_eV": -0.06, "rev-vdW-DF2_prefactor_over_the_top_at_300_°C_per_s": "8.1e+12", "log10_rate_constant_per_s": {"rev-vdW-DF2": [-1.4, 1.2, 3.0], "r²SCAN+rVV10": [-2.6, 0.2, 2.1], "optB88-vdW": [-1.8, 0.8, 2.7], "RPBE": [-1.8, 0.8, 2.6], "range": [1.2, 1.0, 0.9], "range_without_RPBE": [1.2, 1.0, 0.9]}}}, "in_rev-vdW-DF2": {"apart": {"CCCC*": "C to 1 Mo and 2 Si (×2); C to 1 Mo and 1 Si (×2)", "C*": "C to 1 Mo and 2 Si", "CCC*": "C to 1 Mo and 2 Si; C to 1 Mo; C to 1 Mo and 1 Si"}, "along_the_path": {"before": {"eV_against_the_top_on_the_structures_mesh": -1.62, "parting_C3–C4_Å": 1.5, "bonded": "C to 3 Si; C to 1 Mo and 1 Si (×2); C to 1 Mo and 2 Si"}, "top": {"eV_against_the_top_on_the_structures_mesh": 0.0, "parting_C3–C4_Å": 2.18, "bonded": "C to 2 Si; C to 1 Mo and 1 Si; C to 1 Mo and 2 Si"}, "after": {"eV_against_the_top_on_the_structures_mesh": -0.17, "parting_C3–C4_Å": 2.78, "bonded": "C to 2 Si; C to 1 Mo and 1 Si; C to 1 Mo and 2 Si"}}, "at_the_top": {"bonds_to_the_slab_Å": {"C1–Si(s)": [1.87, 1.93], "C3–Si(s)": [1.81], "C3–Mo(s)": [2.32], "C4–Si(s)": [1.82, 1.84], "C4–Mo(s)": [2.26]}, "own_bonds_Å": {"C1–C2": 1.33, "C2–C3": 1.33}, "bader_charge_e": -4.07, "bader_charges_e": {"C1": -1.22, "C2": -0.3, "C3": -0.8, "C4": -1.76}, "work_function_eV": {"clean": 4.58, "with_it": 4.87}, "d_band_centre_of_the_bonded_atoms_when_clean_eV": -0.28, "largest_move_of_a_slab_atom_Å": 0.47, "wavenumbers_cm-1": "229i 279 282 358 364 472 485 522 645 737 1149 1598", "structure_Å": "C1 0.00 0.00 0.95; C2 1.31 -0.17 1.08; C3 2.50 -0.73 0.91; C4 4.60 -0.15 0.68; Si(s) -0.86 -1.24 -0.26; Si(s) -1.12 1.28 0.15; Mo(s) 3.32 -0.13 -1.18; Si(s) 2.20 -2.25 -0.04; Si(s) 5.75 -1.15 -0.30; Si(s) 4.85 1.61 0.18"}}, "doubts": ["Some of these results are doubtful; see the notes after them."], "notes_on_the_results": {"doubts": ["C* moves distant atoms of the slab by up to 0.43 Å, so its energy may include a change of the face itself.", "CCC* moves distant atoms of the slab by up to 0.52 Å, so its energy may include a change of the face itself."]}, "run_times": ["a search for a fragment's poses with the learned potential PET-MAD (88 atoms): 507 s on 16 vCPUs (AMD EPYC).", "a search for a step's saddles with the learned potential PET-MAD (88 atoms): 1,041 s on 16 vCPUs (Intel Xeon).", "rev-vdW-DF2 search for a saddle and its ends in our DFT code, with the learned potential PET-MAD choosing the steps, 2 runs (88 atoms): 265 to 673 s each on 16 vCPUs (AMD EPYC, Intel Xeon).", "rev-vdW-DF2 relaxation of a slab in our DFT code (84 atoms): 23 s on 16 vCPUs (AMD EPYC).", "rev-vdW-DF2 single point on a slab in our DFT code, with a search for lower electronic states, 3 runs (84 to 88 atoms): 14 to 512 s each on 16 vCPUs (AMD EPYC, Intel Xeon).", "r²SCAN+rVV10 single point on a slab in our DFT code, with a search for lower electronic states, 2 runs (84 to 88 atoms): 67 to 115 s each on 16 vCPUs (AMD EPYC, Intel Xeon).", "optB88-vdW single point on a slab in our DFT code, with a search for lower electronic states, 2 runs (84 to 88 atoms): 36 to 37 s each on 16 vCPUs (AMD EPYC).", "RPBE single point on a slab in our DFT code, with a search for lower electronic states, 2 runs (84 to 88 atoms): 15 to 24 s each on 16 vCPUs (AMD EPYC).", "searches for saddles and their ends with a learned potential, and not DFT (88 atoms): 24 s on one shared H100.", "rev-vdW-DF2 force constants of an adsorbate by finite differences in our DFT code (88 atoms): 528 s on 16 vCPUs (Intel Xeon)."]}